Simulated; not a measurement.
{"formula": "BaVO2(AsO4)", "space_group": "P2_1/c", "property": "large polarons", "method": {"name": "r²SCAN, by Fröhlich's model and Feynman's solution of it, from the band masses, the Born charges and the vibrations at Γ", "program": "dft", "known_error": "In our tests on six simple semiconductors and halides, the electrons' coupling lay within 20% of the value that follows from measurements in five (listed by Devreese, arXiv:cond-mat/0004497) and was half of it in CuCl (whose measured phonon we took from memory), and holes, edges of d or f bands and compounds of Pb, Bi or Po weren't tested."}, "notes": ["Spin–orbit coupling is left out. Where an edge is made of the levels of As, other than s levels, it can change that carrier's mass severalfold, and the other values change with the mass.", "Masses are in electron masses, at the polar phonons' energy from each band edge, and α is the Fröhlich coupling. The model leaves out short-range forces, which can trap a carrier whatever its α.", "Here k is in the reciprocal vectors of the cell that is given.", "The remaining notes are on the crystal's structure and ground state.", "In our tests on thirteen oxides of pentavalent V, the gap in r²SCAN was from 13% narrower than the measured one to 30% wider, and more often wider."], "caution": "Some of these results are doubtful; see the notes after them.", "structure": {"cell": {"a": 5.743, "b": 10.223, "c": 8.913, "beta": 90.78}, "sites": [["Ba", "4e", 0.1443, 0.1947, 0.0869], ["V", "4e", 0.3465, 0.5908, 0.0862], ["As", "4e", 0.3461, 0.6148, 0.7198], ["O", "4e", 0.1037, 0.6381, 0.1602], ["O", "4e", 0.1063, 0.5786, 0.6229], ["O", "4e", 0.2857, 0.6761, 0.8941], ["O", "4e", 0.3092, 0.0621, 0.5225], ["O", "4e", 0.4759, 0.2273, 0.8586], ["O", "4e", 0.4876, 0.0326, 0.2345]], "relaxed_in": "r²SCAN", "starting_structure": "a calculated one from the Materials Project"}, "values": {"electron_frohlich_coupling": 13.9, "electron_polaron_binding_meV": null, "electron_polaron_mass_m_e": null, "hole_frohlich_coupling": null, "hole_polaron_binding_meV": null, "hole_polaron_mass_m_e": null, "mean_longitudinal_polar_phonon_meV": 48}, "ground_state": {"method": "r²SCAN", "program": "dft", "energy_above_hull_meV_per_atom": 0, "magnetic_order": "none"}, "notes_on_the_results": {"notes": ["ε∞ is 3.57 and ε₀ is 13.0, and 1/ε∞ − 1/ε₀, as a mean over directions, is 0.201. The longitudinal polar modes that screen most lie between 17 and 118 meV. One mean stands for them only roughly.", "Electrons, at the zone-boundary point k = (0.5, 0, 0): the conductivity mass is 12, and α uses ⟨√m⟩² = 15. Summed over the polar modes, α is 13.87, and with a mean phonon of 48 meV the length √(ħ/2mω) is 2.3 Å. The polaron is bound by 1130 meV, and its mass is 8700. By direction and band, the masses run from about 8.1 to 39 or more, so one mass stands for them only roughly. The polaron's binding and mass count as no value, since so strongly coupled a carrier may well trap itself and hop, which a large polaron's model doesn't describe.", "Holes, at the zone-boundary point k = (0.5, 0.5, −0.5): the conductivity mass is 2.7, and α uses ⟨√m⟩² = 3.6, over 2 bands. Summed over the polar modes, α is 6.76, and with a mean phonon of 49 meV the length √(ħ/2mω) is 4.7 Å. The polaron is bound by 378 meV, and its mass is 190. With the band's anisotropy, the coupling is taken to add to the polaron's mass as α = 9.17 would in a round band. The bands' mixing, which is left out, would make the polaron heavier. By direction and band, the masses run from about 1.0 to 26 or more, so one mass stands for them only roughly. The polaron's binding and mass are unsure, since so strongly coupled a carrier may well trap itself and hop, which a large polaron's model doesn't describe. None of these numbers for the holes counts as a value, since in r²SCAN another valley at Γ, or a flat stretch of the band, lies within 0.05 eV of their edge, and the model leaves that out."]}, "run_times": {"this_property": ["r²SCAN DFPT Γ-point phonons, permittivity and Born charges with their ground state (36 atoms, 24 k-points, further k-points of its own for the field's response): 1.7 min on 16 vCPUs (AMD EPYC 9R45).", "r²SCAN single point with band energies, 5 runs (36 atoms, 24 k-points): from 11 s (bands at 5 k-points) to 36 s (bands at 105 k-points) on 16 vCPUs (AMD EPYC), summing to 1.8 min.", "Together these used 55 vCPU-minutes."]}}